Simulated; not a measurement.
{"formula": "AgHg2AlTe4", "space_group": "I-42m", "property": "point defect", "of": {"defect": "Ag on Hg's site"}, "method": {"name": "HSE06 supercell at one k-point, with the atoms held where r²SCAN+rVV10 left them after a search in PBEsol, and corrected for its size", "program": "VASP 6.6.1, with our DFT code for the band gap and the permittivities, and pydefect 0.10.1 for the correction", "known_error": "This sort of defect wasn't checked systematically, but donors' levels deeper than 0.1 eV were 0.3 eV from measured ones on average, and anion vacancies' 0.5 eV."}, "notes": ["Charges from +1 to −3 were calculated, in a supercell of 48 atoms whose images lie 11.9 Å apart. There, at one mean-value k-point, away from Γ, VASP relaxed 13 defect structures with PBEsol, and then, with r²SCAN+rVV10, the best at each charge that the defect held. A relaxation stops, often at its first step in the second functional, once it is predicted to gain under 4 meV more in the first or 8 meV in the second, and that gain is counted. One that runs out of steps may have up to 50 meV left. The size correction (after Kumagai and Oba) uses a static permittivity of 14.5 to 18.3 by axis.", "Where Ag has a partly filled d or f shell, its levels are less sure, since its structures and spins come from semilocal functionals, and a hybrid too can misplace such a shell.", "Only the nearest neighbours are listed, so longer bonds may be left out.", "The remaining notes are on the crystal's structure and ground state.", "The ground state's two gaps alone don't show whether spin–orbit coupling has inverted the bands.", "r²SCAN+rVV10 puts Cu's and Ag's filled d levels too high, so such a compound's gap is typically 0.6 to 1.1 eV too narrow, and can close.", "With spin–orbit coupling a gap in r²SCAN+rVV10 is usually too narrow, unless the bands are inverted, so it needn't be nearer the real one than the gap without."], "caution": "Some of these results are doubtful; see the notes after them.", "values": {"host_band_gap_eV": 0.97, "stable_charges": [0, -1], "transition_levels": [{"charges": "0/-1", "above_valence_band_eV": null, "below_conduction_band_eV": null}]}, "structure": {"cell": {"a": 6.433, "c": 12.531}, "sites": [["Ag", "2a", 0, 0, 0], ["Hg", "4d", 0, 0.5, 0.25], ["Al", "2b", 0, 0, 0.5], ["Te", "8i", 0.2401, 0.2401, 0.3834]], "relaxed_in": "r²SCAN+rVV10", "starting_structure": "a calculated one from the Alexandria database"}, "ground_state": {"method": "r²SCAN+rVV10", "program": "our DFT code", "energy_above_hull_meV_per_atom": 2, "magnetic_order": "none"}, "notes_on_the_results": {"notes": ["VASP then ran HSE06 on two of the defect's structures and on the perfect cell, with the atoms held. Those are the states that were stable in r²SCAN or might become so, with any other spin that lay lowest in PBEsol but that neither of the two could hold, and the hybrid hasn't tested any other charge. The valence-band top is the perfect cell's highest level, moved by r²SCAN's step from its k-point to the true top, and the gap of 1.0 eV is HSE06's by our DFT code. These values leave out spin–orbit coupling, which narrows the ground state's gap by 0.21 eV.", "A carrier is widely spread in the hybrid. In so small a cell its exchange with itself and the size correction then make its level too deep, so that isn't settled. In our tests such acceptors came out 0.15 to 0.35 eV deeper than measured.", "As the Fermi level rises through the gap, the defect's charge goes from 0 to −1. (0/−1) isn't settled, and came out 0.13 eV above the valence-band top and 0.84 eV below the conduction-band bottom. No positive state was found to be stable in the gap.", "Counting from the valence-band top, the study from r²SCAN+rVV10's energies, in the same gap, has (0/−1) at 0.05 eV.", "At a charge of −1, it has 4 Te at 2.75 Å, where Hg had 4 Te at 2.82 Å. At a charge of 0, with one unpaired electron and 41% of the atoms' spin on five Te and one Ag, it has 4 Te at 2.75 Å, where Hg had 4 Te at 2.82 Å.", "At a charge of 0 a carrier has a wide orbital, which in so small a cell gains up to 0.08 eV too much by exchange with itself, so it may be bound that much less."]}, "run_times": {"this_property": ["Our DFT code, r²SCAN single point, 2 runs (8 atoms): 5 s (32 k-points) and 15 s (147 k-points) on 4 vCPUs (AMD EPYC).", "Our DFT code, r²SCAN single point with band energies, 3 runs (8 atoms): from 11 s (75 k-points, bands at 4 k-points) to 24 s (5×5×5 k-mesh, bands at 61 k-points) on 4 vCPUs (AMD EPYC), summing to 50 s.", "Our DFT code, HSE06 single point with band energies (8 atoms, 75 k-points, bands at 2 k-points): 68 s on 16 vCPUs (AMD EPYC).", "Our DFT code, HSE06 single point (8 atoms, 75 k-points): 53 s on 16 vCPUs (AMD EPYC).", "Our DFT code, r²SCAN DFPT Γ-point phonons, permittivity and Born charges with their ground state (8 atoms, 147 k-points, further k-points of its own for the field's response): 84 s on 16 vCPUs (AMD EPYC).", "pydefect, finite-size charge corrections, 13 runs: 2 to 3 s each on 4 vCPUs (AMD EPYC), summing to 30 s.", "Its runs, timed or not, include those on the perfect crystal, and the semilocal search for the defect's structures."]}}